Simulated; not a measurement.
{"formula": "Li2PaCl6", "space_group": "P4_2/mnm", "property": "magnetic ordering temperature, exchange couplings and magnons", "method": {"name": "r²SCAN fit to collinear orders' energies, with a classical Monte Carlo", "program": "The DFT code and UppASD 6.0.2", "known_error": "Our tests had too few crystals with such spins to give its error."}, "notes": ["These values belong to the calculated collinear order, which may well not be the real one, and another order would have others.", "The couplings are from the energies of collinear orders, with the relaxed crystal held. 10 runs were made, in cells of up to 36 atoms. The k-meshes have 12 to 32 points.", "The Curie–Weiss temperature is much rougher than an ordering temperature, and can have the wrong sign where couplings compete.", "With the same couplings, quantum spins S would have mean-field and Curie–Weiss temperatures (S + 1)/S times as large as these classical ones.", "The remaining notes are on the crystal's structure and ground state.", "Few compounds of Pa have been made, so a missing competing phase is likelier than usual.", "A partly filled 5f shell has several states in r²SCAN, and a calculation can end in one that is up to 0.1 eV per atom above the lowest, with another gap and another ranking of the magnetic orders.", "r²SCAN puts the filled 5f levels of protactinium too high and the empty ones too low, so the real gap may be much wider than r²SCAN's, as it was by 1.5 to 2 eV in our tests of three dioxides.", "With spin–orbit coupling a gap in r²SCAN is usually too narrow, so it needn't be nearer the real one than the gap without.", "r²SCAN can choose the wrong magnetic order, or give one to a crystal that really has none."], "caution": "The crystal's structure or ground state is in some doubt; see the notes after the results.", "values": {"curie_temperature_K": null}, "structure": {"cell": {"a": 6.207, "c": 11.594}, "sites": [["Li", "4e", 0, 0, 0.3344], ["Pa", "2a", 0, 0, 0], ["Cl", "4f", 0.3041, 0.3041, 0], ["Cl", "8j", 0.2982, 0.2982, 0.3297]], "relaxed_in": "r²SCAN", "starting_structure": "a calculated one from the Open Quantum Materials Database"}, "ground_state": {"method": "r²SCAN", "program": "dft", "energy_above_hull_meV_per_atom": 0, "magnetic_order": "ferromagnetic", "kind_of_order_is_decided_in_this_method": false}, "notes_on_the_results": {"notes": ["Because of the f moments of Pa, none of the figures below is given as a value.", "They are fitted to E = −Σ J e·e over pairs of unit vectors, so a positive J favours parallel spins. There are 3 couplings, out to 8.8 Å, which take in those of longer bonds. The fit has no separate term for one bond within that reach, at 8.78 Å, so its coupling is either missing or taken in by others. The fit misses the energies by 0.00 meV per spin, where those energies span 0.24 meV per spin. The spins are Pa 1.0 μB, by the orders' net moments. Spin–orbit coupling is left out, and the functional describes the f moments of Pa badly, so what follows may be far from the truth.", "The chief couplings in meV, each with the first atom's number of such neighbours: Pa–Pa 0.00 (4 at 6.21 Å), +0.03 (8 at 7.27 Å), −0.03 (2 at 8.78 Å).", "All of one atom's couplings add up to: Pa +0.16 meV.", "Cooled in UppASD, the model ends in a spiral or canted state, under 0.01 meV per spin below this order. That gain is only 2.6% of the cooled state's energy. In that state the Pa–Pa pairs at 7.27 Å that are parallel in this order have a mean cosine of +0.85, and the Pa–Pa pairs at 8.78 Å that are parallel in this order have a mean cosine of +0.46. That is so near to this order that it counts as the same.", "In a classical Monte Carlo (UppASD) it orders at 0.27 K, against 0.64 K in mean field. Couplings that oppose this order cancel 32% of those that favour it. The Monte Carlo's figure is sensitive to errors in that share. The Curie–Weiss temperature is +0.62 K for these classical spins.", "Since this order isn't stable in the model, it has no magnons.", "The remaining notes are on the crystal's structure and ground state.", "The ground state's moments on protactinium are the spins alone, without the orbital moments that spin–orbit coupling brings. The real moments on protactinium, and their order, may be quite different, or they may vanish.", "The magnetic order is undecided, since the lowest states are too close to rank with confidence."]}, "run_times": {"this_property": ["r²SCAN single point, 2 runs (18 atoms, 32 k-points, spin-polarised): 23 to 33 s each on 4 vCPUs (Intel Xeon).", "r²SCAN single point, 8 runs (36 atoms, spin-polarised): from 12 s to 16 s (both of those: 18 k-points) on 16 vCPUs (Intel Xeon), summing to 1.9 min.", "UppASD, classical Heisenberg Monte Carlo temperature scan with the model's ground state (2 spins and 14 couplings per cell, supercells of some thousands of spins): 26 s on 16 vCPUs (Intel Xeon).", "Together these used 42 vCPU-minutes."]}}